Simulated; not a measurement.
{"conductor": "Mo (bcc)", "grain_boundary": "asymmetric 35.4° boundary (1 -4 1)/(-11 -4 5) (Σ27)", "guest": "C", "series": ["One C atom in each repeat of the asymmetric 35.4° boundary (1 -4 1)/(-11 -4 5) (Σ27) of Mo (bcc)"], "method_of_the_energies": "Plane-wave PAW DFT in our DFT code, at 0 K, without vibrations or spin–orbit coupling. The periodic cell has 250 atoms, and two boundaries about 16 Å apart, which an inversion makes alike. r²SCAN relaxed its atoms (to 0.015 eV/Å, on a coarser mesh, and without the program's test for saddles) and its third vector. The energies are single points on a mesh of 16 k-points in the whole zone, in a single layer along the normal, with a Gaussian smearing of 0.15 eV extrapolated to none, and with the search for lower electronic states on. Those in PBEsol and RPBE are on r²SCAN's structures, scaled evenly to each method's own bulk volume. The plane waves fade out smoothly around 540 eV in r²SCAN, 510 eV in PBEsol and 510 eV in RPBE. The segregation energy is the cost of moving the guest to the boundary from the perfect crystal, so a negative one favours the boundary. In the perfect crystal the guest has the lowest of 2 forms that r²SCAN relaxed, in holes that a learned potential proposed or in an atom's place. That cell is fixed, and has 144 sites and 64 k-points. Any of the host's atoms that are gained or lost count at the bulk's energy. The clean boundary has the same cutoffs and k-points.", "method_of_the_resistance": "Landauer transmission at zero bias between two semi-infinite perfect crystals, from plane-wave PAW DFT in our DFT code, in r²SCAN, PBEsol and LAK (the meta-GGA of Lebeda, Aschebrock and Kümmel), all on one structure. The junction's potential comes from a slab of 367 atoms, with about 15 Å or more of each crystal, k-points that span 38 Å or more, a Gaussian smearing of 0.1 eV and no search for lower electronic states. Each crystal's potential comes from a bulk run of its own. The plane waves fade out smoothly around 540 eV in r²SCAN, 510 eV in PBEsol and 570 eV in LAK. The conductance per area, G, is averaged over the electrons' energies at 300 K, with the atoms at rest, and is summed over 42 inequivalent k-points in r²SCAN, on a fixed mesh of 10×8. With G₁ and G₂ the perfect crystals' ballistic conductances, the specific resistance is 1/G − (1/G₁ + 1/G₂)/2, a formula that takes the arriving electrons' directions to be randomised. 1 fΩ m² is 10⁻¹⁵ Ω m². The junction is one boundary of the periodic cell, cut midway to the next on each side, and not relaxed again. The program's second, refined self-consistent run was left out.", "structure_found_by": "The clean boundary is the lowest that r²SCAN relaxed after a search on learned potentials. The learned potential PET-MAD relaxed one C atom in each of 211 of the boundary's holes, which gave 67 unlike sites that lie within 4 Å of its plane and beside a disturbed atom. This series takes that potential's three lowest, and others spread evenly over its ranks. This one was number 64 from the lowest, and r²SCAN relaxed it, with no annealing. The guests repeat with the cell.", "tests": "For three lone O and C atoms at such boundaries in Ru and Cu, finer meshes at the boundary changed the segregation energy by at most 0.025 eV (2.5%). A finer sum over k-points, with 15 Å of each crystal in place of 11, changed the added resistance by at most 3% of itself. Thicker grains weren't tested with a guest. Without one, grains about 1.7 times as thick changed the resistance by 7% in MoSi2, by 4% in Cu and by under 2% in seven other conductors. On 15 ordered grain boundaries in 11 conductors, 25 Å of each crystal in the slab changed the resistance by at most 0.5%. As a second code, SIESTA with TBtrans repeated 21 of our smaller general boundaries and faults in PBEsol, on the same structures and by the same formula. Of those, 9 had guests, and all were drawn at random. Our DFT code's whole resistance differed from SIESTA's by a median 0.9%, and by at most 19%.", "lab_check": "We found no usable measurement of what a known amount of an impurity adds to a boundary's resistance. On elemental metals' clean boundaries this method missed its lab check, as in earlier studies, since real polycrystals resisted up to several times as much. These energies haven't been compared with measurements.", "geometry": {"chosen": "At random, from the boundaries with unlike planes on the two sides that fit a small periodic cell, are turned by over 15° and lie over 10° from a symmetric one, leaving out those near Σ3 to Σ11. It stands for a general boundary, but isn't a draw from a real film's.", "lower grain": {"plane": "(1 -4 1)", "along_x": "[-1 -1 -3]"}, "upper grain": {"plane": "(-11 -4 5)", "along_x": "[-1 -1 -3]"}, "disorientation_deg": 35.4, "that_smallest_equivalent_rotation's_axis_from_the_boundary's_normal_deg": 18, "sigma": 27, "largest_strain_of_either_grain_in_the_plane_percent": 0.0, "r²SCAN_lattice_constants_A": [3.151, 3.151, 3.151]}, "guests_per_nm2": 0.79, "segregation_energy_eV": {"r²SCAN": -0.27, "PBEsol": -0.27, "RPBE": -0.26}, "resistance": {"r²SCAN": {"specific_resistance_fOhm_m2": 0.982, "conductance_per_fOhm_m2": 0.555, "perfect_crystal's_ballistic_conductance_per_fOhm_m2": {"lower grain": 1.23, "upper grain": 1.21}, "percent_of_channels_reflected": {"lower grain": 54.8, "upper grain": 54.1}, "percent_that_must_reflect_for_want_of_a_channel_at_the_same_wavevector_of_this_cell": {"lower grain": 3.0, "upper grain": 2.0}, "change_in_the_resistance_on_every_other_k_point_percent": -0.6}, "PBEsol": {"specific_resistance_fOhm_m2": 0.938, "conductance_per_fOhm_m2": 0.5773, "perfect_crystal's_ballistic_conductance_per_fOhm_m2": {"lower grain": 1.27, "upper grain": 1.25}, "percent_of_channels_reflected": {"lower grain": 54.5, "upper grain": 53.8}, "percent_that_must_reflect_for_want_of_a_channel_at_the_same_wavevector_of_this_cell": {"lower grain": 3.0, "upper grain": 2.0}, "change_in_the_resistance_on_every_other_k_point_percent": 0.2}, "LAK": {"specific_resistance_fOhm_m2": 1.04, "conductance_per_fOhm_m2": 0.5285, "perfect_crystal's_ballistic_conductance_per_fOhm_m2": {"lower grain": 1.19, "upper grain": 1.16}, "percent_of_channels_reflected": {"lower grain": 55.4, "upper grain": 54.6}, "percent_that_must_reflect_for_want_of_a_channel_at_the_same_wavevector_of_this_cell": {"lower grain": 4.0, "upper grain": 2.0}, "change_in_the_resistance_on_every_other_k_point_percent": -1.2}}, "its_range_across_methods_as_percent_of_their_mean": 10.4, "resistivity_that_one_such_boundary_across_a_line_every_10_nm_would_add_uOhm_cm": {"r²SCAN": 9.82, "PBEsol": 9.38, "LAK": 10.4}, "the_clean_boundary": {"r²SCAN_energy_J_m2": 2.17, "specific_resistance_fOhm_m2": {"r²SCAN": 0.944, "PBEsol": 0.908, "LAK": 0.996}}, "added_resistance": {"fOhm_m2": {"r²SCAN": 0.037, "PBEsol": 0.03, "LAK": 0.045}, "as_percent_of_the_clean": {"r²SCAN": 3.9, "PBEsol": 3.3, "LAK": 4.5}, "agreement": "Every method has the resistance rise.", "fOhm_m2_on_every_other_k_point": {"r²SCAN": 0.032, "PBEsol": 0.03, "LAK": 0.038}}, "the_boundary": {"about": "In r²SCAN, against the perfect crystal with as many atoms. An atom is disturbed if its dozen or so nearest neighbours lie, as a root mean square, over 0.27 Å from their places on either side. Those counts, the distances and the holes are of the host's atoms alone. A guest's neighbours reach to 1.25 times its shortest bond to another element, allowing for the atoms' sizes.", "guests": [{"height_over_the_boundary's_plane_A": 0.8, "neighbours_A": [["Mo", 2.0], ["Mo", 2.01], ["Mo", 2.07], ["Mo", 2.12], ["Mo", 2.24], ["Mo", 2.26]], "Voronoi_volume_A3": 9.7, "Bader_charge_e": -1.47}], "the_guest_in_the_bulk": {"sort": "an added atom", "neighbours_A": [["Mo", 1.95], ["Mo", 1.95], ["Mo", 2.18], ["Mo", 2.18], ["Mo", 2.18], ["Mo", 2.18]], "Voronoi_volume_A3": 9.2, "Bader_charge_e": -1.56}, "farthest_that_a_host_atom_moved_A": 0.64, "with_the_guests": {"repeat's_area_A2": 126.3, "excess_volume_A3_per_A2": 0.28, "disturbed_atoms_per_nm2": 31.7, "thickness_of_their_layer_A": 6.9, "change_in_pairs_within_3.8_A_per_nm2": {"Mo–Mo": -10.3}, "shortest_distances_A": {"Mo–Mo": {"here": 2.38, "in_the_bulk": 2.73}}, "roomiest_hole's_distance_to_its_atoms_A": {"here": 2.28, "in_the_bulk": 1.76}}, "clean": {"repeat's_area_A2": 126.3, "excess_volume_A3_per_A2": 0.23, "disturbed_atoms_per_nm2": 28.5, "thickness_of_their_layer_A": 4.8, "change_in_pairs_within_3.8_A_per_nm2": {"Mo–Mo": -9.5}, "shortest_distances_A": {"Mo–Mo": {"here": 2.41, "in_the_bulk": 2.73}}, "roomiest_hole's_distance_to_its_atoms_A": {"here": 2.3, "in_the_bulk": 1.76}}}, "structure": {"repeat_in_the_plane_A": [[10.4499, 0.0, 0.0], [0.475, 12.0915, 0.0]], "lower_crystal": {"fills_the_heights_below_A": 0.0, "vectors_A": [[-1.9, -4.0305, 0.0], [5.225, 0.0, 0.0], [-2.85, -1.1196, 0.7426]], "atoms_A": [["Mo", 2.612, 8.621, -0.371]]}, "atoms_between_A": [["Mo", 8.323, 3.477, 0.326], ["Mo", 3.099, 3.476, 0.329], ["Mo", 6.888, 11.53, 0.379], ["Mo", 1.662, 11.53, 0.381], ["Mo", 10.204, 7.494, 0.404], ["Mo", 4.977, 7.492, 0.406], ["Mo", 5.475, 2.354, 1.08], ["Mo", 0.25, 2.356, 1.084], ["Mo", 2.131, 6.384, 1.134], ["Mo", 7.353, 6.385, 1.135], ["Mo", 4.034, 10.397, 1.16], ["Mo", 9.264, 10.398, 1.161], ["Mo", 7.845, 1.232, 1.813], ["Mo", 2.613, 1.233, 1.816], ["Mo", 9.727, 5.271, 1.833], ["Mo", 4.506, 5.269, 1.841], ["Mo", 1.17, 9.281, 1.904], ["Mo", 6.399, 9.283, 1.909], ["Mo", 1.659, 4.157, 2.535], ["Mo", 6.883, 4.161, 2.542], ["Mo", 4.991, 0.105, 2.576], ["Mo", 10.218, 0.117, 2.596], ["Mo", 8.758, 8.17, 2.651], ["Mo", 3.539, 8.158, 2.654], ["Mo", 4.061, 3.034, 3.271], ["Mo", 9.274, 3.046, 3.28], ["Mo", 7.846, 11.073, 3.34], ["Mo", 2.606, 11.066, 3.353], ["Mo", 0.663, 7.053, 3.38], ["Mo", 5.891, 7.048, 3.395], ["Mo", 6.488, 1.901, 4.004], ["Mo", 1.253, 1.905, 4.023], ["Mo", 3.049, 5.962, 4.106], ["Mo", 8.263, 5.977, 4.106], ["Mo", 4.991, 9.918, 4.146], ["Mo", 10.21, 9.94, 4.162], ["Mo", 3.59, 0.791, 4.742], ["Mo", 8.823, 0.828, 4.768], ["Mo", 10.622, 4.837, 4.775], ["Mo", 5.402, 4.816, 4.787], ["Mo", 2.028, 8.748, 4.91], ["Mo", 7.311, 8.784, 4.938], ["Mo", 2.626, 3.835, 5.415], ["Mo", 7.867, 3.897, 5.429], ["Mo", 6.496, 11.759, 5.457], ["Mo", 1.231, 11.798, 5.532], ["Mo", 9.628, 7.648, 5.71], ["Mo", 4.424, 7.648, 5.717], ["Mo", 5.192, 2.511, 6.109], ["Mo", 10.42, 2.589, 6.127], ["Mo", 3.407, 10.367, 6.202], ["Mo", 8.72, 10.544, 6.245], ["Mo", 1.344, 6.361, 6.433], ["Mo", 6.587, 6.368, 6.457], ["Mo", 2.713, 2.184, 7.181], ["Mo", 7.939, 2.315, 7.212], ["Mo", 3.724, 5.311, 7.352], ["Mo", 0.826, 9.847, 7.356], ["Mo", 6.189, 9.807, 7.409], ["Mo", 4.754, 12.033, 7.411], ["Mo", 9.573, 0.266, 7.557], ["Mo", 9.234, 5.24, 7.629], ["Mo", 7.991, 7.906, 7.805], ["Mo", 2.674, 7.915, 7.821], ["C", 4.743, 1.792, 8.05], ["Mo", 5.388, 3.641, 8.447], ["Mo", 0.127, 3.07, 8.512], ["Mo", 6.632, 0.666, 8.573], ["Mo", 1.466, 0.547, 8.599], ["Mo", 4.992, 8.056, 8.893], ["Mo", 8.651, 10.507, 8.938], ["Mo", 10.243, 8.08, 8.953], ["Mo", 3.402, 10.425, 8.958], ["Mo", 1.192, 5.803, 9.199], ["Mo", 6.515, 5.897, 9.25], ["Mo", 2.54, 3.572, 9.563], ["Mo", 7.79, 3.561, 9.601], ["Mo", 3.92, 1.265, 9.878], ["Mo", 9.125, 1.233, 9.911], ["Mo", 5.821, 10.938, 10.052], ["Mo", 0.594, 10.947, 10.075], ["Mo", 7.287, 8.684, 10.287], ["Mo", 2.048, 8.648, 10.3], ["Mo", 3.547, 6.36, 10.422], ["Mo", 8.783, 6.389, 10.468], ["Mo", 10.136, 4.092, 10.8], ["Mo", 4.914, 4.094, 10.901], ["Mo", 6.304, 1.758, 11.075], ["Mo", 1.101, 1.719, 11.083], ["Mo", 8.196, 11.523, 11.321], ["Mo", 2.975, 11.503, 11.341], ["Mo", 4.448, 9.172, 11.532], ["Mo", 9.655, 9.19, 11.535], ["Mo", 0.66, 6.883, 11.741], ["Mo", 5.878, 6.902, 11.745], ["Mo", 2.062, 4.592, 12.011], ["Mo", 7.298, 4.602, 12.044], ["Mo", 8.702, 2.279, 12.306], ["Mo", 3.462, 2.28, 12.321], ["Mo", 5.361, 12.036, 12.537], ["Mo", 10.588, 12.028, 12.553], ["Mo", 6.801, 9.72, 12.776], ["Mo", 1.583, 9.711, 12.777], ["Mo", 3.015, 7.405, 12.993], ["Mo", 8.243, 7.415, 13.0], ["Mo", 9.665, 5.123, 13.258], ["Mo", 4.432, 5.131, 13.277], ["Mo", 0.616, 2.798, 13.518], ["Mo", 5.854, 2.795, 13.539], ["Mo", 7.267, 0.479, 13.773], ["Mo", 2.051, 0.474, 13.781], ["Mo", 9.177, 10.244, 14.017], ["Mo", 3.954, 10.238, 14.02], ["Mo", 10.608, 7.939, 14.256], ["Mo", 5.39, 7.938, 14.26], ["Mo", 1.582, 5.632, 14.497], ["Mo", 6.811, 5.637, 14.5], ["Mo", 3.001, 3.326, 14.755], ["Mo", 8.227, 3.323, 14.761], ["Mo", 9.65, 1.0, 15.006], ["Mo", 4.426, 0.993, 15.013], ["Mo", 6.33, 10.772, 15.257], ["Mo", 1.109, 10.77, 15.259], ["Mo", 2.53, 8.453, 15.505], ["Mo", 7.753, 8.458, 15.507]], "upper_crystal": {"fills_the_heights_above_A": 15.625, "vectors_A": [[-5.225, 0.0, 0.0], [-0.475, -12.0915, 0.0], [1.425, -2.3138, 0.2475]], "atoms_A": [["Mo", 7.754, 8.464, 15.501]]}}, "run_times": ["relaxations of the guest in the boundary's holes, on the learned potential PET-MAD (250 atoms): 528 s on 32 vCPUs (AMD EPYC).", "r²SCAN relaxation of the boundary with its guest, in our DFT code (250 atoms): 20 s on one H200.", "r²SCAN single points of the grains' perfect crystals, in our DFT code, 2 runs (1 atoms): 8 to 16 s each on one H200.", "r²SCAN relaxation of the clean boundary, in our DFT code (248 atoms): 13 s on one H200.", "relaxations of the guest in the perfect crystal's holes, on the learned potential PET-MAD (145 atoms): 44 s on 32 vCPUs (AMD EPYC).", "r²SCAN relaxation of the guest in the perfect crystal, in our DFT code, 2 runs (144 to 145 atoms): 14 to 24 s each on one H200.", "r²SCAN single point of the perfect supercell, in our DFT code, 2 runs (144 atoms): 8 to 79 s each on one H200.", "r²SCAN single point of the guest in the perfect crystal, in our DFT code (145 atoms): 89 s on one H200.", "PBEsol relaxation of the bulk, in our DFT code (1 atoms): 7 s on 16 vCPUs (AMD EPYC).", "PBEsol single point of the guest in the perfect crystal, in our DFT code (145 atoms): 55 s on one H200.", "PBEsol single point of the perfect supercell, in our DFT code (144 atoms): 38 s on one H200.", "RPBE relaxation of the bulk, in our DFT code (1 atoms): 9 s on 16 vCPUs (AMD EPYC).", "RPBE single point of the guest in the perfect crystal, in our DFT code (145 atoms): 60 s on one H100.", "RPBE single point of the perfect supercell, in our DFT code (144 atoms): 38 s on one H200.", "r²SCAN single point of the bicrystal with its guests, in our DFT code (250 atoms): 186 s on one H200.", "PBEsol single point of the bicrystal with its guests, in our DFT code (250 atoms): 93 s on one H200.", "PBEsol single points of the grains' perfect crystals, in our DFT code (1 atoms): 12 s on one H200.", "RPBE single point of the bicrystal with its guests, in our DFT code (250 atoms): 125 s on one H200.", "RPBE single points of the grains' perfect crystals, in our DFT code (1 atoms): 26 s on one H200.", "r²SCAN single point of the bicrystal, in our DFT code (248 atoms): 186 s on one H200.", "PBEsol single point of the bicrystal, in our DFT code (248 atoms): 91 s on one H200.", "RPBE single point of the bicrystal, in our DFT code (248 atoms): 102 s on one H200.", "r²SCAN transmission in our DFT code, 2 runs (366 to 367 atoms): 341 to 357 s each on one H200.", "PBEsol transmission in our DFT code, 2 runs (366 to 367 atoms): 313 to 330 s each on one H200.", "LAK transmission in our DFT code, 2 runs (366 to 367 atoms): 395 to 398 s each on one H200.", "r²SCAN relaxation of the boundary with its guests taken out again, in our DFT code (248 atoms): 21 s on one H200."]}